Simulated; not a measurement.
{"formula": "BaPd(IO3)4", "space_group": "P1", "property": "Bader charges", "method": {"name": "r²SCAN, with Bader's analysis of the density", "program": "our DFT code", "known_error": "In our tests on over 100 crystals, our DFT code's and VASP's mean charges of an element differed by 0.01 e in the median, and by about 0.3 e at most, in perchlorates, where our DFT code's match a calculation with all the electrons."}, "notes": ["Sites are numbered by element in the order of the structure's list, and are given only where an element's atoms differ by 0.05 e or more.", "A Bader charge is not an oxidation state: in a salt it's usually smaller, and in an alloy it also counts how the atoms share the space.", "Our own script averages the atoms' charges, and gives any maximum of the density on a bond between two like atoms of a non-metal or metalloid to those atoms.", "The values leave out spin–orbit coupling.", "The remaining notes are on the crystal's structure and ground state.", "In our tests on compounds of Rh, Ir, Pd, Pt or Au with oxygen or a halogen, the gap in r²SCAN was typically 30 to 50% narrower than HSE06's, which may itself be too wide."], "values": {"mean_charges_e": {"Ba": 1.71, "Pd": 0.99, "I": 2.68, "O": -1.12}, "charges_of_unlike_sites_e": {"O1": -1.16, "O2": -1.05, "O3": -1.07, "O4": -1.17, "O5": -1.05, "O6": -1.05, "O7": -1.12, "O8": -1.17, "O9": -1.15, "O10": -1.16, "O11": -1.14, "O12": -1.12}, "mean_basin_volumes_Å3": {"Ba": 24.6, "Pd": 18.9, "I": 17.1, "O": 15.9}}, "structure": {"cell": {"a": 5.835, "b": 7.374, "c": 8.109, "alpha": 105.35, "beta": 94.36, "gamma": 112.66}, "sites": [["Ba", "1a", 0.0008, 0.0003, 0.0003], ["Pd", "1a", 0.2191, 0.9977, 0.4747], ["I", "1a", 0.3011, 0.6928, 0.6898], ["I", "1a", 0.3075, 0.6432, 0.1739], ["I", "1a", 0.6111, 0.3441, 0.848], ["I", "1a", 0.6823, 0.308, 0.3425], ["O", "1a", 0.0326, 0.3955, 0.0943], ["O", "1a", 0.0801, 0.7809, 0.5928], ["O", "1a", 0.111, 0.7894, 0.2356], ["O", "1a", 0.1692, 0.697, 0.8862], ["O", "1a", 0.2919, 0.2109, 0.7066], ["O", "1a", 0.3401, 0.2131, 0.3528], ["O", "1a", 0.424, 0.6436, 0.3865], ["O", "1a", 0.483, 0.3109, 0.0417], ["O", "1a", 0.5765, 0.9396, 0.774], ["O", "1a", 0.6306, 0.6018, 0.8781], ["O", "1a", 0.688, 0.0639, 0.2283], ["O", "1a", 0.8121, 0.3393, 0.5637]], "relaxed_in": "r²SCAN", "starting_structure": "a measured one from the Crystallography Open Database"}, "ground_state": {"method": "r²SCAN", "program": "our DFT code", "energy_above_hull_meV_per_atom": 0, "magnetic_order": "none"}, "run_times": {"this_property": ["Our DFT code, r²SCAN single point with Bader charges (18 atoms, 140 k-points): 23 s on 16 vCPUs (AMD EPYC)."]}}